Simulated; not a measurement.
{"formula": "Zr32C31", "space_group": "Pm-3m", "property": "orbital make-up of the electronic states", "method": {"name": "r²SCAN, with Löwdin's projections of the states", "program": "our DFT code", "known_error": "In our tests on 61 crystals, our DFT code and VASP agreed within 0.05 eV on a centre and 1 point on a share nine times in ten, but another choice of orbitals often changes a share by 10 to 60% of itself, and typically moves a centre by 0.1 eV, or by 0.3 for an early metal's d and 0.7 for a metal's p."}, "notes": ["Our DFT code projects the states on free atoms' orbitals, made orthogonal by Löwdin's method, and our own script averages over energy, so counts and shares are approximate.", "A shell's centre is the mean energy of the middle 80% of its filled states, over all its element's atoms, and its marks are the means around their 10% and 90% points. Its count includes its share of the bonds, so a formally empty shell has one too.", "Energies are from the Fermi level, and states are counted down to −17 eV. A shell may have gaps between its marks, so its centre is a mean and needn't be a level. Weight in a distant band can pull a mark far out, and the centre too.", "Densities of states are of both spins, and are converged to about 5%, except beside narrow peaks and in dips. Those at the Fermi level are averaged over about 0.1 eV, so beside a steep edge they take in its tail.", "The rest of the states lies in shells that aren't named, such as most elements' outer s, or in no orbital, as between the atoms. Most metals' empty p shells aren't projected on, so their neighbours' counts and shares take in part of that weight."], "structure": {"cell": {"a": 9.426}, "sites": [["Zr", "6e", 0.2496, 0, 0], ["Zr", "6f", 0.2404, 0.5, 0.5], ["Zr", "8g", 0.2503, 0.2503, 0.2503], ["Zr", "12h", 0.2482, 0.5, 0], ["C", "1a", 0, 0, 0], ["C", "3c", 0, 0.5, 0.5], ["C", "3d", 0.5, 0, 0], ["C", "12i", 0, 0.25, 0.25], ["C", "12j", 0.5, 0.251, 0.251]], "relaxed_in": "r²SCAN", "starting_structure": "a calculated one from the Open Quantum Materials Database"}, "values": {"filled_shells": {"Zr 4d": {"electrons_per_atom": 2.7, "centre_eV": null, "lower_mark_eV": null, "upper_mark_eV": -1.3}, "C 2p": {"electrons_per_atom": 3.3, "centre_eV": -2.63, "lower_mark_eV": -4.2, "upper_mark_eV": -1.2}}, "states_at_the_fermi_level_per_eV_per_atom": 0.14, "mean_states_per_eV_per_atom_in_ranges_from_the_fermi_level": {"−1.5 to 0 eV": 0.26, "−0.3 to 0 eV": 0.14, "0 to 0.3 eV": 0.14, "0 to 1.5 eV": 0.21}, "shares_at_the_fermi_level_percent": {"C 2p": 52, "Zr 4d": 44, "the rest": 4}, "states_at_the_fermi_level_per_eV_per_atom_of_its_element": {"Zr 4d": 0.12, "C 2p": 0.15}}, "ground_state": {"method": "r²SCAN", "program": "our DFT code", "energy_above_hull_meV_per_atom": 0, "magnetic_order": "none"}, "notes_on_the_results": {"notes": ["Part of Zr 4d lies far down, among the s bands, which pull its lower mark down to −9.1 eV, and can pull its centre too, which comes out at −3.20 eV, so neither is given as a value.", "Within 1.5 eV of the Fermi level the density of states, per eV and atom and averaged over about 0.1 eV, is highest (0.46) at the lower end of that range. Within 1.5 eV of the Fermi level it is lowest (0.11) at −0.30 eV."]}, "run_times": {"this_property": ["Our DFT code, r²SCAN single point with density of states (63 atoms, 4×4×4 k-mesh, 7×7×7 k-mesh for the density of states): 2.1 min on 16 vCPUs (AMD EPYC)."]}}